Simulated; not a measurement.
{"formula": "Ag3Hg2In3Te8", "space_group": "P-4", "property": "electronic permittivity and Born charges", "method": {"name": "HSE06 perturbation theory, with the ions held, on the structure from r²SCAN+rVV10", "program": "dft", "known_error": "In our tests of HSE06 on 19 crystals without moments, the electronic permittivity was typically 2% from the measured one, and at worst 35% too low."}, "notes": ["The structure's stability wasn't tested in HSE06.", "The remaining notes are on the crystal's structure and ground state.", "The ground state's band edges weren't searched for again with spin–orbit coupling, so its gap with that may be too wide. The ground state's two gaps alone don't show whether spin–orbit coupling has inverted the bands.", "r²SCAN+rVV10 puts Cu's and Ag's filled d levels too high, so such a compound's gap is typically 0.6 to 1.1 eV too narrow, and can close.", "With spin–orbit coupling a gap in r²SCAN+rVV10 is usually too narrow, unless the bands are inverted, so it needn't be nearer the real one than the gap without."], "caution": "Some of these results are doubtful; see the notes after them.", "values": {"electronic_permittivity": null, "refractive_index": null, "principal_refractive_indices": null, "birefringence": null, "reflectance_below_the_gap": null, "electronic_polarisability_Å3_per_formula_unit": null, "electronic_permittivity_tensor": null, "born_charges_e": null}, "structure": {"cell": {"a": 6.488, "c": 12.83}, "sites": [["Ag", "1a", 0, 0, 0], ["Ag", "2g", 0, 0.5, 0.2454], ["Hg", "1b", 0, 0, 0.5], ["Hg", "1d", 0.5, 0.5, 0.5], ["In", "1c", 0.5, 0.5, 0], ["In", "2g", 0, 0.5, 0.7504], ["Te", "4h", 0.2463, 0.2478, 0.1237], ["Te", "4h", 0.2452, 0.747, 0.3711]], "relaxed_in": "r²SCAN+rVV10", "starting_structure": "a calculated one from the Materials Project"}, "ground_state": {"method": "r²SCAN+rVV10", "program": "dft", "energy_above_hull_meV_per_atom": 3, "magnetic_order": "none"}, "notes_on_the_results": {"notes": ["The numbers that follow are only as calculated, and are too unsure to count as results. The response to a field didn't converge with the k-points of our usual mesh, and no finer one was run.", "Electronic permittivity ε∞, with the ions held: 8.58 in the plane of a and b and 8.60 along c, with a mean of 8.59. Well below the gap and above the vibrations, the mean gives a refractive index of 2.930, and the birefringence is 0.003, with the higher index for a field along c.", "Born charges in e, as means over directions, with their range over an element's sites: Ag +1.19 to +1.20, Hg +2.80 to +2.87, In +2.80 to +2.86, Te −2.36 to −2.06.", "Where the gap without exact exchange is narrow or closed, as it is here, HSE06's electronic permittivity can be far off.", "Spin–orbit coupling more than halves the gap in r²SCAN+rVV10, so these values, which leave it out, may be far off."]}, "run_times": {"this_property": ["HSE06 single point (16 atoms, 16 k-points): 37 s on 16 vCPUs (AMD EPYC).", "HSE06 DFPT permittivity and Born charges with their ground state (16 atoms, 16 k-points): 20 min on 32 vCPUs (AMD EPYC).", "Together these used 11 vCPU-hours."]}}